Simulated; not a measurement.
{"formula": "Ru4AlGe3", "space_group": "P4/mmm", "property": "optical response and colour of a metal", "method": {"name": "r²SCAN", "program": "dft", "known_error": "In our tests on 21 metals, its reflectance near 633 nm missed the measured one by 4 percentage points in the median, but by 19 to 28 in copper, TiN and AuAl₂, and in an earlier test by 38 in VN."}, "notes": ["The spectrum is that of independent particles, without local fields or spin–orbit coupling. The free electrons' damping isn't calculated, but taken as 0.1 eV. The transitions between bands are smeared by 0.1 eV, and their lifetimes, which would smooth peaks and dips, are left out.", "A reflectance is a flat surface's at normal incidence, and the colour is that of its mirror reflection in daylight. They and ε are means over polarisations. The film is free-standing and has that mean ε, and the sunlight is AM1.5G. The sphere is far smaller than the wavelength, and a value for a range is a mean over photon energy.", "The lowest plasmon is taken as the first energy at which ε₁ rises through zero with an ε₂ under 2, or under 5 if that zero is sharp. The strongest peak of energy loss can lie far higher. Over 8 eV ε₁ often grazes zero, so the plasmon can be many eV wide, and another zero could have counted. Its energy hasn't been tested against measurement."], "values": {"unscreened_plasma_energy_of_free_electrons_eV": 6.17, "least_unscreened_plasma_energy_over_polarisations_eV": 5.35, "polarisation_of_plasmon_and_onset": "across c", "lowest_plasmon_eV": 22.77, "interband_onset_eV": null, "reflectance_percent": {"450 nm": 50, "550 nm": 44, "633 nm": 41, "650 nm": 41}, "permittivity_at_633_nm": {"ε1": 6.9, "ε2": 13}, "interband_ε2": {"0.5 eV": 25, "0.75 eV": 8.2, "1 eV": 4.6, "1.25 eV": 5.3, "1.5 eV": 8.6, "2 eV": 13, "3 eV": 16, "5 eV": 7.3}, "colour_CIELAB": {"L*": 72, "a*": 0, "b*": -6, "C*": 6}, "sunlight_absorbed_by_an_opaque_piece_percent": 44, "daylight_through_a_10_nm_film_percent": 29, "width_of_hyperbolic_range_eV": 0.0, "absorption_of_a_small_sphere_in_water_um2_per_um3": {"400 to 700 nm": 12, "700 to 1350 nm": 9.7}, "mean_interband_ε2_from_800_to_2500_nm": 8.2}, "structure": {"cell": {"a": 3.001, "c": 11.982}, "sites": [["Ru", "2g", 0, 0, 0.1278], ["Ru", "2g", 0, 0, 0.3752], ["Al", "1c", 0.5, 0.5, 0], ["Ge", "1d", 0.5, 0.5, 0.5], ["Ge", "2h", 0.5, 0.5, 0.2447]], "relaxed_in": "r²SCAN", "starting_structure": "a calculated one from the Alexandria database"}, "ground_state": {"method": "r²SCAN", "program": "dft", "energy_above_hull_meV_per_atom": 20, "magnetic_order": "none"}, "notes_on_the_results": {"notes": ["The DFT code found the electrons' ground state again for the spectrum, with its own PAW datasets, at the structure that an earlier build had relaxed. The spectrum's ε₁ includes, at each photon energy, the part from the empty bands above those that are summed, and from the atoms' cores where their datasets allow that.", "The free electrons' plasma energy is 6.17 eV (6.5 across c and 5.3 along c). The plasmon is given for light polarised across c, where the crystal conducts best. That polarisation's ε₁ first rises through zero at 1.56 eV, but with an ε₂ of 7.5 that is too damped to count as a plasmon. The lowest zero that is sharp, or has little loss, is the plasmon at 22.77 eV.", "Up to 8 eV, the mean ε₂ of the transitions between bands has local peaks of 20 at 2.7 eV and 13 at 7.3 eV. For light polarised across c, the ε₂ of the transitions between bands is already over 1 at 0.3 eV, the lowest energy that is looked at, so no onset is given. A clear window, in which it stays under 1 just above the plasmon, is looked for only where the plasmon lies under 5 eV.", "At 633 nm, depending on the polarisation, it reflects 38% across c and 47% along c, a contrast of 9 points.", "Between 0.5 and 5 eV, a small sphere of it in water absorbs with its most prominent peak at 1.44 eV, where its cross-section for each volume is 17 μm² per μm³ and ε is −3.9 + 6.8i for the polarisation that absorbs most. By 5 eV that cross-section has risen further, to 53. The sphere's plasmon needs ε₁ near −3.5 and a small ε₂.", "From 1.22 eV to 1.55 eV, ε₁ is negative for one polarisation and positive for another, and that is the widest of several such stretches. But to count as hyperbolic it has to be larger in size than ε₂ in both, and no such range is 0.05 eV wide. Within that stretch it comes nearest at 1.43 eV, where ε is −4.2 + 6.7i across c and 7.8 + 14i along c."]}, "run_times": {"this_property": ["r²SCAN single point with independent-particle optics (8 atoms, 588 k-points, 55 empty bands, k·p interpolation between 147 of the k-points): 46 s on 16 vCPUs (Intel Xeon)."]}}